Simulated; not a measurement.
{"formula": "BaCa2Te3", "space_group": "P-3m1", "property": "refractive index and optical absorption", "method": {"name": "r²SCAN+rVV10 by independent particles, moved to HSE06's gap, without excitons, local fields, phonons or spin–orbit coupling", "program": "dft", "known_error": "In our tests on 54 crystals with direct gaps over 1.2 eV, it missed the refractive index measured below the gap by 3% on average, while Abbe numbers were about a quarter too high, and absorption near the edge was often only half the measured."}, "notes": ["The onsets share the error of HSE06's gap. In our tests on 150 semiconductors to which it gave 1 to 4 eV, HSE06 missed the measured gap by 0.3 eV on average, and was up to about 1 eV too narrow in ionic ones.", "The remaining notes are on the crystal's structure and ground state.", "The gap in r²SCAN+rVV10 is typically 20 to 30% too narrow, by our tests.", "With spin–orbit coupling a gap in r²SCAN+rVV10 is usually too narrow, so it needn't be nearer the real one than the gap without."], "caution": "Some of these results are doubtful; see the notes after them.", "values": {"refractive_index_at_long_wavelengths": 2.41, "electronic_permittivity": 5.8, "refractive_index_at_589_nm": 2.6, "refractive_index_at_589_nm_by_polarisation": {"across c": 2.59, "along c": 2.62}, "birefringence_at_long_wavelengths": 0.017, "birefringence_at_589_nm": 0.03, "abbe_number": null, "onset_of_direct_absorption_at_1_per_μm_eV": 3.0, "onset_above_band_gap_eV": 0.88, "onset_of_direct_absorption_at_10_per_μm_eV": 3.13, "direct_absorption_at_589_nm_per_μm": 0, "efficiency_of_an_ideal_solar_cell_0.5_μm_thick_by_direct_absorption_percent": 3.0}, "structure": {"cell": {"a": 4.638, "c": 11.419}, "sites": [["Ba", "1a", 0, 0, 0], ["Ca", "2d", "1/3", "2/3", 0.3439], ["Te", "1b", 0, 0, 0.5], ["Te", "2d", "1/3", "2/3", 0.8104]], "relaxed_in": "r²SCAN+rVV10", "starting_structure": "a calculated one from the Alexandria database"}, "ground_state": {"method": "r²SCAN+rVV10", "program": "dft", "energy_above_hull_meV_per_atom": 25, "magnetic_order": "none"}, "notes_on_the_results": {"notes": ["Every transition is moved up by 0.44 eV, which makes the least direct gap 3.00 eV, as in HSE06. The band gap in HSE06 is 2.12 eV, and without phonons nothing is absorbed between the two.", "The transition across r²SCAN+rVV10's least direct gap, at M, is allowed: its Kane energy 2|p|²/m is 3.13 eV, as a mean over polarisations (2.9 across c and 3.6 along c). That is summed over the 2 transitions within about 0.03 eV of the lowest.", "Up to 10 eV, the mean ε₂, smoothed, has peaks of 10 at 5.8 eV and 8.4 at 7.0 eV.", "The mean index rises by 0.1926 from 656 to 486 nm, for an Abbe number of 8.3, which doesn't count, since with phonons the crystal would absorb some of that light across its indirect gap.", "Sunlight (AM1.5G) offers 12.1 mA/cm² above the band gap of 2.12 eV, of which a film 500 nm thick on a mirror, with no reflection at its front, absorbs 1.8 by direct transitions. With only the radiative loss of a perfect absorber with that gap, a film's efficiency would be 3.0%. With so indirect a gap a real film also absorbs with a phonon's help, as silicon does, and could be far more efficient.", "Spin–orbit coupling, which is left out, narrows the least direct gap by 0.24 eV, and may move the onsets by as much."]}, "run_times": {"this_property": ["HSE06 single point with band energies (6 atoms, 50 k-points, bands at 2 k-points): 14 s on 16 vCPUs (AMD EPYC).", "r²SCAN+rVV10 single point with independent-particle optics, 2 runs (6 atoms, 72 k-points): 11 s (1 k-point for the optics, 31 empty bands) and 2.6 min (52 empty bands) on 4 vCPUs (AMD EPYC).", "Together these used 15 vCPU-minutes."]}}